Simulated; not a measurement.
{"formula": "C12H8CdI2N4O", "space_group": "P2_1", "property": "orbital make-up of the electronic states", "method": {"name": "r²SCAN+rVV10, with Löwdin's projections of the states", "program": "our DFT code", "known_error": "In our tests on 61 crystals, our DFT code and VASP agreed within 0.05 eV on a centre and 1 point on a share nine times in ten, but another choice of orbitals often changes a share by 10 to 60% of itself, and typically moves a centre by 0.1 eV, or by 0.3 for an early metal's d and 0.7 for a metal's p."}, "notes": ["Our DFT code projects the states on free atoms' orbitals, made orthogonal by Löwdin's method, and our own script averages over energy, so counts and shares are approximate.", "A shell's centre is the mean energy of the middle 80% of its filled states, over all its element's atoms, and its marks are the means around their 10% and 90% points. Its count includes its share of the bonds, so a formally empty shell has one too.", "In our tests against measurement (in arXiv:1505.05245 and arXiv:2007.11150), r²SCAN put the d states of Zn and Cd 1.6 to 3.2 eV too high.", "Energies are from the valence-band top, and states are counted down to −12 eV, or −17 for Cd 4d. A shell may have gaps between its marks, so its centre is a mean and needn't be a level. Weight in a distant band can pull a mark far out, and the centre too.", "The shares of the highest filled and the lowest empty state are means over any states that are degenerate with them. Those within 0.3 eV can differ, since a flatter band nearby can outweigh that state.", "The rest of the states lies in shells that aren't named, such as most elements' outer s, or in no orbital, as between the atoms. Most metals' empty p shells aren't projected on, so their neighbours' counts and shares take in part of that weight.", "These states are calculated without spin–orbit coupling, which would split I 5p.", "The remaining notes are on the crystal's structure and ground state.", "The gap in r²SCAN+rVV10 is typically 20 to 30% too narrow, by our tests.", "With spin–orbit coupling a gap in r²SCAN+rVV10 is usually too narrow, so it needn't be nearer the real one than the gap without."], "caution": "Some of these results are doubtful; see the notes after them.", "structure": {"cell": {"a": 6.912, "b": 14.027, "c": 8.768, "beta": 112}, "sites": [["Cd", "2a", 0.0517, -0.0014, 0.4938], ["C", "2a", 0.0199, 0.7558, 0.1356], ["C", "2a", 0.0524, 0.813, 0.2711], ["C", "2a", 0.086, 0.2941, 0.0207], ["C", "2a", 0.1141, 0.2358, 0.1629], ["C", "2a", 0.1225, 0.4388, 0.8915], ["C", "2a", 0.159, 0.3875, 0.0348], ["C", "2a", 0.2063, 0.1976, 0.4128], ["C", "2a", 0.3007, 0.2017, 0.5902], ["C", "2a", 0.3585, 0.1188, 0.8287], ["C", "2a", 0.4144, 0.28, 0.6736], ["C", "2a", 0.477, 0.1933, 0.9229], ["C", "2a", 0.4966, 0.7752, 0.156], ["O", "2a", 0.2244, 0.2686, 0.3169], ["N", "2a", 0.0166, 0.4031, 0.7416], ["N", "2a", 0.0388, 0.1509, 0.1645], ["N", "2a", 0.0988, 0.1265, 0.3266], ["N", "2a", 0.271, 0.1228, 0.6655], ["H", "2a", 0.0781, 0.6833, 0.1516], ["H", "2a", 0.1373, 0.7865, 0.3946], ["H", "2a", 0.1767, 0.5115, 0.8966], ["H", "2a", 0.2417, 0.4198, 0.1537], ["H", "2a", 0.3326, 0.0535, 0.8847], ["H", "2a", 0.4076, 0.8346, 0.0849], ["H", "2a", 0.4314, 0.3424, 0.6066], ["H", "2a", 0.4544, 0.6871, 0.9442], ["I", "2a", 0.2681, 0.8583, 0.7173], ["I", "2a", 0.3387, 0.5511, 0.5148]], "relaxed_in": "r²SCAN+rVV10", "starting_structure": "a measured one from the Crystallography Open Database"}, "values": {"filled_shells": {"Cd 4d": {"electrons_per_atom": 10.0, "centre_eV": -7.08, "lower_mark_eV": -7.5, "upper_mark_eV": -6.4}, "C 2p": {"electrons_per_atom": 2.6, "centre_eV": -5.46, "lower_mark_eV": -9.9, "upper_mark_eV": -1.8}, "O 2p": {"electrons_per_atom": 3.9, "centre_eV": -6.47, "lower_mark_eV": -10.1, "upper_mark_eV": -3.7}, "N 2p": {"electrons_per_atom": 3.4, "centre_eV": -4.61, "lower_mark_eV": -9.8, "upper_mark_eV": -1.6}, "H 1s": {"electrons_per_atom": 0.7, "centre_eV": -6.25, "lower_mark_eV": -10.3, "upper_mark_eV": -3.7}, "I 5p": {"electrons_per_atom": 5.7, "centre_eV": -0.47, "lower_mark_eV": -1.6, "upper_mark_eV": -0.1}}, "shares_within_0.3_eV_of_the_valence_band_top_percent": {"I 5p": 95, "C 2p": 2, "N 2p": 1, "Cd 4d": 1, "the rest": 1}, "shares_within_0.3_eV_of_the_conduction_band_bottom_percent": {"C 2p": 65, "N 2p": 23, "O 2p": 8, "I 5p": 1, "the rest": 3}, "shares_of_the_highest_filled_state_percent": {"I 5p": 97, "C 2p": 1, "N 2p": 1, "the rest": 1}, "shares_of_the_lowest_empty_state_percent": {"C 2p": 64, "N 2p": 24, "O 2p": 8, "I 5p": 1, "the rest": 3}}, "ground_state": {"method": "r²SCAN+rVV10", "program": "our DFT code", "energy_above_hull_meV_per_atom": 259, "magnetic_order": "none"}, "notes_on_the_results": {"notes": ["What a shell has below the lowest energy that is counted, as in the 2s bands of N, O and F, is left out, so its count can be short. That limit may run through a band here, so the marks and centres of O 2p and H 1s may depend on it.", "The remaining notes are on the crystal's structure and ground state.", "The ground state's band edges weren't searched for again with spin–orbit coupling, so its gap with that may be too wide."]}, "run_times": {"this_property": ["Our DFT code, r²SCAN+rVV10 single point with density of states (56 atoms, 36 k-points, 252-point k-mesh for the density of states): 6.0 min on 16 vCPUs (AMD EPYC)."]}}